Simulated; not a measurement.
{"conductor": "HfN (rock salt)", "boundary": "Σ19 (331)[1-10] symmetric tilt boundary", "disorientation_deg": 26.5, "series": ["The resistance of grain boundaries in HfN (rock salt): symmetric tilt about [1-10]", "The resistance of the Σ19 (331)[1-10] symmetric tilt boundary in cubic conductors"], "method": "Landauer transmission at zero bias between two semi-infinite perfect crystals, from plane-wave PAW DFT in our DFT code, in r²SCAN, PBEsol, LAK (the meta-GGA of Lebeda, Aschebrock and Kümmel) and PBEsol+SOC (with spin–orbit coupling), all on one structure. The junction's potential comes from a slab of 94 atoms, with about 15 Å or more of each crystal, k-points that span 57 Å or more, Fermi–Dirac occupations at 300 K and no search for lower electronic states. Each crystal's potential comes from a bulk run of its own. The plane waves fade out smoothly around 510 eV in r²SCAN, 480 eV in PBEsol, 570 eV in LAK and 480 eV in PBEsol+SOC. The conductance per area, G, is averaged over the electrons' energies at 300 K, with the atoms at rest, and is summed over 349 inequivalent k-points in r²SCAN, which the program refined. With G₁ and G₂ the perfect crystals' ballistic conductances, the specific resistance is 1/G − (1/G₁ + 1/G₂)/2, a formula that takes the arriving electrons' directions to be randomised. 1 fΩ m² is 10⁻¹⁵ Ω m². In r²SCAN, PBEsol, LAK and PBEsol+SOC we left out the program's second self-consistent run, at 300 K and on refined k-points.", "structure_found_by": "The clean boundary is flat, ordered and at 0 K. 1,066 trials on interatomic potentials, ranked by the learned potential PET-MAD, proposed its forms, at the crystal's own composition. r²SCAN relaxed the best in a periodic bicrystal, whose boundaries are about 13 Å apart, and this is the lowest that ended soundly, or the simplest that ties with it. It was then set between two perfect crystals at r²SCAN's lattice, which were held at the offset of that bicrystal's grains, and r²SCAN relaxed the 19 Å between them again, in a slab with about 7 Å or more of each.", "tests": "On 15 ordered grain boundaries in 11 conductors, 25 Å of each crystal in the slab changed the resistance by at most 0.5%. Relaxing a region about 10 Å thicker around each of those boundaries changed its resistance by at most 2%. As a second code, SIESTA with TBtrans repeated 200 of our smaller ordered boundaries in PBEsol, on the same structures and by the same formula. Of those, 95 had a guest, and 183 were drawn at random. It gave no result on 2 more. Our DFT code's whole resistance differed from SIESTA's by a median 1.3%, and by at most 20%.", "lab_check": "We found no usable measurement of the resistance of a boundary or fault in such a compound. On elemental metals' clean boundaries this method missed its lab check, as in earlier studies, since real polycrystals resisted up to several times as much.", "doubts": ["Some of these results are doubtful; see the notes after them."], "results": {"r²SCAN": {"specific_resistance_fOhm_m2": 1.24, "conductance_per_fOhm_m2": 0.4754, "perfect_crystal's_ballistic_conductance_per_fOhm_m2": 1.16, "percent_of_channels_reflected": 59.0, "program's_estimate_of_the_k_sum's_error_in_the_conductance_percent": 0.6}, "PBEsol": {"specific_resistance_fOhm_m2": 1.21, "conductance_per_fOhm_m2": 0.4839, "perfect_crystal's_ballistic_conductance_per_fOhm_m2": 1.17, "percent_of_channels_reflected": 58.5, "program's_estimate_of_the_k_sum's_error_in_the_conductance_percent": 0.7}, "LAK": {"specific_resistance_fOhm_m2": 1.25, "conductance_per_fOhm_m2": 0.4723, "perfect_crystal's_ballistic_conductance_per_fOhm_m2": 1.15, "percent_of_channels_reflected": 59.0, "program's_estimate_of_the_k_sum's_error_in_the_conductance_percent": 0.7}, "PBEsol+SOC": {"specific_resistance_fOhm_m2": 1.23, "conductance_per_fOhm_m2": 0.473, "perfect_crystal's_ballistic_conductance_per_fOhm_m2": 1.14, "percent_of_channels_reflected": 58.4, "program's_estimate_of_the_k_sum's_error_in_the_conductance_percent": 0.7}}, "range_across_methods_as_percent_of_their_mean": 3.2, "resistivity_that_one_such_boundary_across_a_line_every_10_nm_would_add_uOhm_cm": {"r²SCAN": 12.4, "PBEsol": 12.1, "LAK": 12.5, "PBEsol+SOC": 12.3}, "copper_calculated_likewise": {"boundary": "Σ5 (210)[001] symmetric tilt boundary", "specific_resistance_fOhm_m2": {"r²SCAN": 0.142, "PBEsol": 0.14, "LAK": 0.146}, "this_boundary's_over_that": {"r²SCAN": 8.7, "PBEsol": 8.6, "LAK": 8.6}}, "the_boundary": {"about": "In r²SCAN, for the clean boundary in the periodic bicrystal. A bond joins unlike atoms within 2.83 Å. An atom is disturbed if its neighbours lie, as a root mean square, over a tenth of the shortest bond from their places in either grain.", "lattice_constants_A": [4.525, 4.525, 4.525], "energy_J_m2": 1.895, "excess_volume_A3_per_A2": 0.68, "repeat's_area_A2": 22.3, "the_boundary's_plane_is": "no mirror or glide plane", "disturbed_atoms_per_nm2": 49.3, "net_bonds_missing_per_nm2": 13.4, "shortest_distances_A": {"bicrystal": {"Hf–Hf": 2.92, "Hf–N": 2.08, "N–N": 3.01}, "bulk": {"Hf–Hf": 3.2, "Hf–N": 2.26, "N–N": 3.2}}}, "its_electrons": {"method": "r²SCAN", "percent_reflected_at_0.15_eV_below_the_Fermi_level_at_it_and_0.15_eV_above": [60, 59, 59]}, "structure": {"repeat_in_the_plane_A": [[3.1999, 0.0, 0.0], [1.5999, 6.974, 0.0]], "lower_crystal": {"fills_the_heights_below_A": 3.654, "vectors_A": [[-3.1999, 0.0, 0.0], [-1.5999, -6.974, 0.0], [1.5999, 2.5694, 1.0382]], "atoms_A": [["Hf", 2.4, 2.637, 2.876], ["N", 2.4, 1.168, 6.509]]}, "atoms_between_A": [["Hf", 4.0, 5.206, 3.927], ["N", 0.8, 3.001, 4.437], ["Hf", 0.8, 0.799, 4.948], ["N", 2.4, 5.578, 5.467], ["Hf", 2.4, 3.377, 6.005], ["N", 2.4, 1.158, 6.51], ["Hf", 4.0, 5.917, 7.014], ["N", 4.0, 3.733, 7.578], ["Hf", 0.8, 1.54, 8.065], ["N", 2.4, 6.305, 8.574], ["Hf", 2.4, 4.13, 9.132], ["N", 2.4, 1.889, 9.608], ["Hf", 4.0, 6.638, 10.223], ["N", 4.0, 4.513, 10.772], ["Hf", 0.8, 2.235, 11.142], ["N", 0.8, 0.066, 11.504], ["N", 2.4, 2.706, 12.565], ["Hf", 2.4, 5.021, 12.554], ["Hf", 0.8, 2.556, 14.05], ["N", 4.0, 4.728, 14.267], ["Hf", 4.0, 6.856, 15.004], ["N", 2.4, 2.157, 15.554], ["Hf", 2.4, 4.407, 15.94], ["N", 2.4, 6.564, 16.551], ["Hf", 0.8, 1.768, 17.031], ["N", 4.0, 3.974, 17.561], ["Hf", 4.0, 6.175, 18.071], ["N", 2.4, 1.416, 18.611], ["Hf", 2.4, 3.62, 19.148], ["N", 2.4, 5.82, 19.635], ["Hf", 0.8, 1.037, 20.179], ["N", 0.8, 3.227, 20.678], ["Hf", 4.0, 5.43, 21.209], ["N", 2.4, 0.672, 21.728], ["Hf", 2.4, 2.889, 22.228], ["N", 2.4, 5.084, 22.767]], "upper_crystal": {"fills_the_heights_above_A": 23.017, "vectors_A": [[3.1999, 0.0, 0.0], [1.5999, 6.974, 0.0], [-1.5999, -2.5694, 1.0382]], "atoms_A": [["Hf", 2.4, 4.337, 16.01], ["N", 2.4, 5.806, 19.643]]}}, "notes_on_the_results": {"doubts": ["In the transmission's longer slab r²SCAN leaves a force of 0.17 eV/Å on a relaxed atom."]}, "run_times": ["r²SCAN relaxation between two leads, in our DFT code (62 atoms): 211 s on 32 vCPUs (AMD EPYC 9755).", "r²SCAN transmission in our DFT code (94 atoms): 56 s on one H100.", "PBEsol transmission in our DFT code (94 atoms): 55 s on one H100.", "LAK transmission in our DFT code (94 atoms): 81 s on one H100.", "PBEsol+SOC transmission in our DFT code (94 atoms): 192 s on one H100."]}